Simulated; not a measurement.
{"formula": "Mg7Zn", "space_group": "I4/mmm", "property": "plasma frequency and Fermi velocity", "method": {"name": "r²SCAN", "program": "The DFT code and BoltzTraP2 26.3.1", "known_error": "In our tests on 28 metals, its plasma frequencies missed the measured ones by 13% in the median and were mostly too high, most of all in the magnets Fe and FeSn, at 1.7 and 2.6 times the measured."}, "notes": ["BoltzTraP2 interpolated the bands from 840 irreducible k-points. The sums over the Fermi surface are at 300 K, without spin–orbit coupling. The plasma frequency is Drude's, unscreened. All electrons are taken to have one mean free path λ, which isn't calculated. Correlations that make electrons heavier are left out."], "values": {"plasma_frequency_eV": 7.75, "rms_fermi_velocity_1e5_m_per_s": 11.3, "resistivity_times_mean_free_path_1e-16_ohm_m2": 9.51, "lowest_plasma_frequency_eV": 7.67, "highest_plasma_frequency_eV": 7.89, "resistivity_times_mean_free_path_along_best_axis_1e-16_ohm_m2": 9.35, "resistivity_times_mean_free_path_along_worst_axis_1e-16_ohm_m2": 9.6}, "structure": {"cell": {"a": 4.448, "c": 17.198}, "sites": [["Mg", "2a", 0, 0, 0], ["Mg", "4e", 0, 0, 0.2486], ["Mg", "8g", 0, 0.5, 0.1182], ["Zn", "2b", 0, 0, 0.5]], "relaxed_in": "r²SCAN", "starting_structure": "a calculated one from the Alexandria database"}, "ground_state": {"method": "r²SCAN", "program": "dft", "energy_above_hull_meV_per_atom": 43, "magnetic_order": "none"}, "notes_on_the_results": {"notes": ["The plasma frequency is 7.67 eV in the ab plane and 7.89 along c, with a root mean square of 7.75. On their own k-mesh, these sums have 0.38 states per eV and atom at the Fermi level.", "The resistivity times λ is 9.60 × 10⁻¹⁶ Ω m² in the ab plane and 9.35 along c, with a harmonic mean of 9.51."]}, "run_times": {"this_property": ["r²SCAN single point with band energies (8 atoms, 243 k-points, bands at 60 k-points): 11 s on 4 vCPUs (AMD EPYC).", "r²SCAN single point with band energies, 6 runs (8 atoms, 243 k-points): from 5 s (bands at 157 k-points) to 11 s (bands at 840 k-points) on 16 vCPUs (AMD EPYC), summing to 45 s.", "BoltzTraP2, band interpolation and Boltzmann transport, 4 runs (8 atoms, 9 bands): from 23 s (840 irreducible k-points) to 24 s (302 irreducible k-points) on 4 vCPUs (AMD EPYC), summing to 95 s.", "Together these used 19 vCPU-minutes."]}}